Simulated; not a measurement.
{"formula": "Cs2Fe2P3O8F7", "space_group": "Aea2", "property": "lattice thermal conductivity", "of": {"temperature_K": 300}, "method": {"name": "harmonic phonons by finite displacements in r²SCAN+U", "program": "Our DFT code for the forces and phonopy 4.13 for the interpolation, with our own scripts for the force constants and sums", "known_error": "In our tests of r²SCAN, 11 of 136 crystals with a measured structure had an imaginary mode, and in 7 crystals whose lowest mode was at 20i to 73i cm⁻¹, VASP's lay within 9 cm⁻¹ of it."}, "notes": ["Wavevectors q are in the reciprocal axes of the conventional cell.", "The remaining notes are on the crystal's structure and ground state.", "In our tests on oxides, the gap in r²SCAN with a U missed measured ones by 0.5 eV on average, and was about as often too wide as too narrow.", "r²SCAN+U can choose the wrong magnetic order, or give one to a crystal that really has none."], "caution": "Some of these results are doubtful; see the notes after them.", "structure": {"cell": {"a": 11.786, "b": 8.37, "c": 14.15}, "sites": [["Cs", "8b", 0.161, 0.1309, 0], ["Fe", "8b", 0.0653, 0.2856, 0.3115], ["P", "4a", 0, 0, 0.626], ["P", "8b", 0.1704, 0.421, 0.7686], ["O", "8b", 0.0191, 0.3468, 0.1755], ["O", "8b", 0.0892, 0.3146, 0.822], ["O", "8b", 0.1316, 0.0918, 0.2559], ["O", "8b", 0.2098, 0.4103, 0.3049], ["F", "4a", 0, 0, 0.8483], ["F", "8b", 0.0907, 0.2601, 0.441], ["F", "8b", 0.0994, 0.0178, 0.5551], ["F", "8b", 0.1758, 0.356, 0.6637]], "relaxed_in": "r²SCAN+U (U = 2.5 eV on Fe)", "starting_structure": "a calculated one from the Materials Project"}, "values": {"conductivity_W_per_m_K": null}, "ground_state": {"method": "r²SCAN+U", "program": "our DFT code", "energy_above_hull_meV_per_atom": 10, "magnetic_order": "antiferromagnetic"}, "notes_on_the_results": {"notes": ["No conductivity was calculated, since the Boltzmann equation needs every phonon to be real.", "There are imaginary modes at 6 of the 6 wavevectors that were calculated. The lowest calculated mode is 42i cm⁻¹ at the zone-boundary point q = (0, 0, 1). It has 61% of its kinetic energy on F and 21% on O. F moves furthest. So the crystal would distort at 0 K, unless zero-point motion prevents it. Heat can make such a structure stable, which harmonic phonons can't show."]}, "run_times": {"this_property": ["Our DFT code, r²SCAN+U single point, 303 runs (spin-polarised): from 30 s (44 atoms, 32 k-points) to 8.3 min (88 atoms, 16 k-points) on 16 vCPUs, summing to 9.1 h.", "Our DFT code, PBEsol+U single point, 2 runs (44 atoms, spin-polarised): 32 s (18 k-points) and 1.7 min (60 k-points) on 16 vCPUs (Intel Xeon).", "Our DFT code, PBEsol+U relaxation (44 atoms, 18 k-points, spin-polarised, 9 steps): 81 s on 16 vCPUs (Intel Xeon).", "Our DFT code, PBEsol+U single point with band energies, 2 runs (44 atoms, 60 k-points, spin-polarised): 1.7 min (bands at 16 k-points) and 3.4 min (bands at 59 k-points) on 16 vCPUs (Intel Xeon).", "Our DFT code, PBEsol+U DFPT permittivity and Born charges with their ground state (44 atoms, 24 k-points, further k-points of its own for the field's response, spin-polarised): 4.2 min on 16 vCPUs (Intel Xeon).", "phonopy, phonon spectrum and thermal properties from given force constants (44 atoms): 12 s on 4 vCPUs (AMD EPYC).", "phonopy, phonon density of states from given force constants (44 atoms): 4 s on 4 vCPUs (AMD EPYC).", "Together these used 149 vCPU-hours."]}}